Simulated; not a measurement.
{"formula": "YWB4", "space_group": "Pbam", "property": "pair of antisites", "of": {"defect": "B and W on each other's sites", "ends_as": "another defect, in which an exchanged atom lies far from the site that it was given", "charge": 0}, "method": {"name": "r²SCAN supercell, relaxed in a fixed cell", "program": "dft", "known_error": "It wasn't checked against measurement; in our tests larger cells changed it by up to 0.52 eV, and may change it by more where the two atoms aren't neighbours or leave their sites."}, "notes": ["Two nearby atoms of unlike elements, from among B, W and Y, were exchanged in a supercell of 96 atoms that repeats every 9.4 Å, and all atoms were relaxed in the fixed cell.", "Only the neutral defect was calculated, though in a crystal with a gap a charged one may cost less.", "An element's sites are numbered in the order in which the structure lists them.", "The values leave out spin–orbit coupling.", "The remaining notes are on the crystal's structure and ground state.", "In an intermetallic compound, boride, carbide or silicide of a transition metal, the gap in r²SCAN can be too wide as well as too narrow."], "caution": "Some of these results are doubtful; see the notes after them.", "structure": {"cell": {"a": 6.03, "b": 11.653, "c": 3.62}, "sites": [["Y", "4g", 0.1272, 0.1494, 0], ["W", "4g", 0.1297, 0.4161, 0], ["B", "4h", 0.024, 0.693, 0.5], ["B", "4h", 0.1136, 0.5472, 0.5], ["B", "4h", 0.1341, 0.9681, 0.5], ["B", "4h", 0.214, 0.8139, 0.5]], "relaxed_in": "r²SCAN", "starting_structure": "a calculated one from the Materials Project"}, "values": {"energy_to_exchange_two_nearby_atoms_eV": 6.5}, "ground_state": {"method": "r²SCAN", "program": "dft", "energy_above_hull_meV_per_atom": 0, "magnetic_order": "none"}, "notes_on_the_results": {"notes": ["The cheapest pair that stays exchanged is B1–W (2.40 Å), whose exchange takes 6.50 eV.", "The exchanged W ends 1.1 Å and the exchanged B ends 1.0 Å from the site that it was given, so the energy is that of what the swap turns into, and not of a plain pair of antisites. The distances that shorten by 0.4 Å or more, to under 3.6 Å, are 1 W–W from 3.75 to 2.87 Å, 2 B–W from 2.96 to 2.41 Å, 1 W–Y from 4.35 to 3.50 Å, 2 B–B from 2.38 to 1.73 Å, 2 B–B from 2.37 to 1.85 Å, 1 B–W from 3.62 to 2.72 Å and 6 more, which may include new bonds. In all, 1 B and 1 W move by 1.0 to 1.1 Å.", "The crystal's gap in r²SCAN is 0.29 eV, and the swap leaves 2.0 electrons in it, about 0.2 eV above the valence band.", "A learned potential (PET-OMat) gave DFT its first guesses, and found no other low minimum by pushing the atoms around this pair, leaving aside any in which it goes back. Also relaxed: B3–W (3.79 Å), 0.13 eV higher; W–Y (3.11 Å), 1.00 eV higher; W–Y (3.12 Å), 1.04 eV higher. B4–W (2.36 Å), B3–W (2.38 Å), B4–Y (2.81 Å), B2–W (2.37 Å), B2–Y (2.67 Å), B1–Y (2.73 Å), B1–Y (2.82 Å), B3–Y (2.76 Å), B3–Y (2.78 Å) and B4–Y (2.77 Å) don't count, since on relaxing one of the two atoms goes back to its own site. But the exchange of B4–W (2.36 Å) then leaves another defect, with an atom of B 1.6 Å from the nearest B site. That takes only about 5.9 eV, on the relaxation's k-points and with no further check, so the crystal may disorder more easily than its swap suggests. Further pairs were relaxed only with that potential, which puts W–Y (3.09 Å), B4–W (3.84 Å), B4–W (4.41 Å) and 13 more higher, though it can misrank them."]}, "run_times": {"this_property": ["The learned potential PET-OMat, relaxations of a supercell with an antisite pair, 2 runs (96 atoms): 67 s (14 defect positions) and 94 s (16 defect positions) on 16 vCPUs (AMD EPYC).", "r²SCAN relaxation in a fixed cell, 20 runs (96 atoms, 8 k-points): from 25 s (5 steps) to 2.1 min (33 steps) on 16 vCPUs (AMD EPYC), summing to 22 min.", "r²SCAN single point, 28 runs (96 atoms): from 38 s to 84 s (both of those: 8 k-points, spin-polarised) on 16 vCPUs (AMD EPYC), summing to 27 min.", "r²SCAN single point, 2 runs (24 atoms): 13 s (32 k-points) and 22 s (144 k-points) on 4 vCPUs (AMD EPYC).", "Together these used 14 vCPU-hours.", "Its runs, timed or not, include those on the perfect crystal."]}}